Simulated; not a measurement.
{"formula": "BaW2TeO9", "space_group": "P2_1", "property": "point defect", "of": {"defect": "interstitial O"}, "method": {"name": "HSE06 supercell at one k-point, with the atoms held where r²SCAN left them after a search in PBEsol, and corrected for its size", "program": "VASP 6.6.1, with our DFT code for the band gap and the permittivities, and pydefect 0.10.1 for the correction"}, "notes": ["Charges from +4 to −2 were calculated, in a supercell of 104 atoms whose images lie 11.6 Å apart. There, at one mean-value k-point, away from Γ, VASP relaxed 24 defect structures with PBEsol, and then, with r²SCAN, the best at each charge that the defect held. A relaxation stops, often at its first step in the second functional, once it is predicted to gain under 4 meV more in the first or 8 meV in the second, and that gain is counted. One that runs out of steps may have up to 50 meV left. The size correction (after Kumagai and Oba) uses a static permittivity of 13 to 23 by axis.", "Each charge's spin was chosen at a k-point that splits degenerate levels, and in PBEsol unless another came close there, so a higher one may be the true one. Only its likeliest places were calculated, so a lower one may have been missed. Only the nearest neighbours are listed, so longer bonds may be left out.", "In such a compound of W, HSE06's gap may be too wide as well as too narrow, and the levels' depths err with it.", "The remaining notes are on the crystal's structure and ground state.", "A real form can lie above another if it is made at high pressure or temperature. DFT can also misrank two forms, as r²SCAN puts rutile above anatase, and hcp Co above bcc.", "In a wide-gap oxide of Ti, V, Nb, Ta, Mo or W, the gap in r²SCAN is typically 0 to 15% below the measured edge of absorption, by our tests."], "caution": "Some of these results are doubtful; see the notes after them.", "values": {"host_band_gap_eV": 4.61, "stable_charges": null, "transition_levels": [{"charges": "+3/+1", "above_valence_band_eV": null, "below_conduction_band_eV": null}, {"charges": "+1/0", "above_valence_band_eV": 1.32, "below_conduction_band_eV": 3.29}, {"charges": "0/-2", "above_valence_band_eV": 2.83, "below_conduction_band_eV": 1.78}]}, "structure": {"cell": {"a": 5.518, "b": 7.471, "c": 8.914, "beta": 90.38}, "sites": [["Ba", "2a", 0.2339, 0, 0.4372], ["W", "2a", 0.2797, 0.5201, 0.2638], ["W", "2a", 0.2777, 0.6985, 0.8243], ["Te", "2a", 0.1231, 0.2588, 0.9134], ["O", "2a", 0.0117, 0.144, 0.7037], ["O", "2a", 0.0399, 0.4813, 0.8289], ["O", "2a", 0.0494, 0.3413, 0.1254], ["O", "2a", 0.2074, 0.6779, 0.0564], ["O", "2a", 0.2123, 0.7195, 0.6314], ["O", "2a", 0.2692, 0.3719, 0.416], ["O", "2a", 0.4668, 0.9047, 0.8562], ["O", "2a", 0.4826, 0.0463, 0.1712], ["O", "2a", 0.478, 0.6844, 0.3334]], "relaxed_in": "r²SCAN", "starting_structure": "a measured one from the Crystallography Open Database"}, "ground_state": {"method": "r²SCAN", "program": "our DFT code", "energy_above_hull_meV_per_atom": 8, "magnetic_order": "none"}, "notes_on_the_results": {"notes": ["VASP then ran HSE06 on eight of the defect's structures and on the perfect cell, with the atoms held. Those are the states that were stable in r²SCAN or might become so, and the hybrid hasn't tested any other charge. The valence-band top is the perfect cell's highest level, moved by r²SCAN's step from its k-point to the true top, and the gap of 4.6 eV is HSE06's by our DFT code. These values leave out spin–orbit coupling, which narrows the ground state's gap by 0.08 eV.", "The study in r²SCAN has these doubts. At a charge of +4, but for the move of the valence-band top to HSE06's, holes are bound hardly more deeply than in the perfect crystal, if at all, and may lie on the host. So that charge isn't counted. Whether a charge more positive than +3 is stable isn't known, since that turns on an energy that this method can't give. The hybrid ran only on its structures, so a level beside a charge of +4 isn't settled here either.", "At a charge of +2 it was run only without spin, between two states that have spin. So a lower state there may have been missed, and the level that skips it isn't settled.", "As the Fermi level rises through the gap, the defect's charge seems to go from +3 to +1, then 0, then −2. (+3/+1) isn't settled, and came out 1.04 eV above the valence-band top and 3.57 eV below the conduction-band bottom. It takes more than one electron at once, but there the charge +2 lies 0.01 eV higher, so near that a negative U isn't shown. (+1/0) lies 1.32 eV above the valence-band top and 3.29 eV below the conduction-band bottom. (0/−2) lies 2.83 eV above the valence-band top and 1.78 eV below the conduction-band bottom. It takes more than one electron at once (negative U), and there the charge −1 lies 0.46 eV higher.", "Counting from the valence-band top, the study from r²SCAN's energies, in the same gap, has (+4/+3) at 0.14 eV; (+3/+1) at 1.01 eV; (+1/0) at 1.23 eV; (0/−2) at 2.69 eV. Not all of that study's levels are settled.", "At a charge of −2, it has 2 W at 1.93 to 2.04 Å, 2 O at 2.24 to 2.32 Å and 1 Ba at 2.67 Å, and 2 O atoms have moved 0.7 to 0.8 Å away from it. At a charge of 0, it has 1 O at 1.48 Å, and one O atom has moved 0.7 Å away from it. At a charge of +1, with one unpaired electron and 90% of the atoms' spin on two O, it has 1 O at 1.33 Å. At a charge of +3, with one unpaired electron and 89% of the atoms' spin on three O, it has 2 O at 1.37 Å.", "At a charge of +3, HSE06 leaves a force of 1.6 eV/Å, net of any in the perfect cell, on an atom, so that state might gain up to some tenths of an eV by relaxing.", "At a charge of +4 at least one starting structure didn't settle, or rearranged the whole cell, and is left out.", "The remaining notes are on the crystal's structure and ground state.", "The crystal lies 8 meV per atom above another structure of this formula, in space group Pnma."], "on_the_method": {"known_error": "This sort of defect wasn't checked systematically, but donors' levels deeper than 0.1 eV were 0.3 eV from measured ones on average, and anion vacancies' 0.5 eV."}}, "run_times": {"this_property": ["Our DFT code, HSE06 single point with band energies (26 atoms, 16 k-points, bands at 5 k-points): 3.2 min on 16 vCPUs (AMD EPYC).", "Our DFT code, r²SCAN single point with band energies (26 atoms, 48 k-points, bands at 4 k-points): 15 s on 16 vCPUs (AMD EPYC).", "Our DFT code, r²SCAN DFPT Γ-point phonons, permittivity and Born charges with their ground state (26 atoms, 24 k-points, further k-points of its own for the field's response): 88 s on 16 vCPUs (AMD EPYC).", "pydefect, finite-size charge corrections, 42 runs: 2 to 6 s each on 4 vCPUs, summing to 2.0 min.", "Its runs, timed or not, include those on the perfect crystal, and the semilocal search for the defect's structures."]}}